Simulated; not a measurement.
{"formula": "Hf3Ni12Zn", "space_group": "P4/mmm", "property": "magnetocrystalline anisotropy and orbital moments", "method": {"name": "r²SCAN with spin–orbit coupling, in the projected form, by second variation, summed by tetrahedra, without the spins' canting", "program": "dft", "known_error": "On 20 ferromagnetic metals in our tests, given their measured structures and orders, it had the measured easy direction for 16 and the anisotropy constant within a factor of two for 10, but another order can reverse its sign. r²SCAN has no unique form for spins that can tilt. On 60 random magnets with small cells, in the DFT code but with smearing, older PAW data and coarser k-meshes, the spin–orbit part in its multicollinear form, which we trust less, differed from the projected form's by a median of 21%, and had the other sign for 6."}, "notes": ["These values belong to the calculated collinear order, which may well not be the real one, and another order would have others.", "With so heavy an element, second variation can be a third off a self-consistent result.", "The anisotropy is for 0 K, and includes the dipolar energy. We haven't tested the orbital moments against measurements.", "An element's sites are numbered as they come in the structure.", "The remaining notes are on the crystal's structure and ground state.", "r²SCAN can give a metal moments that are too large, or that the real one lacks, and can choose the wrong order."], "caution": "The crystal's structure or ground state is in some doubt; see the notes after the results.", "structure": {"cell": {"a": 3.673, "c": 14.464}, "sites": [["Hf", "1a", 0, 0, 0], ["Hf", "2g", 0, 0, 0.2585], ["Ni", "1c", 0.5, 0.5, 0], ["Ni", "1d", 0.5, 0.5, 0.5], ["Ni", "2h", 0.5, 0.5, 0.2549], ["Ni", "4i", 0, 0.5, 0.1278], ["Ni", "4i", 0, 0.5, 0.3848], ["Zn", "1b", 0, 0, 0.5]], "relaxed_in": "r²SCAN", "starting_structure": "a calculated one from the Alexandria database"}, "values": {"anisotropy_constant_MJ_per_m3": 0.16, "anisotropy_energy_meV_per_magnetic_atom": 0.2, "easy_axis": "c", "direction_is_clear_of_the_k_point_error": true, "spin_magnetisation_T": 0.07, "orbital_moments_μB": {"spins along c": {"Ni2": 0.037, "Ni5": 0.017}, "spins along a": {"Ni2": 0.046, "Ni5": 0.013}}}, "ground_state": {"method": "r²SCAN", "program": "dft", "energy_above_hull_meV_per_atom": 17, "magnetic_order": "ferromagnetic", "kind_of_order_is_decided_in_this_method": false}, "notes_on_the_results": {"notes": ["Spin–orbit coupling is added to the collinear state by second variation. In r²SCAN the spin moments within atomic spheres are Ni2 0.55, Ni5 0.23 μB.", "The easy axis is c. Spins at right angles to it, along a, cost 0.196 meV per magnetic atom more, so K = 0.161 MJ/m³, to within about 0.026 from the k-points and how they are summed.", "In meV per magnetic atom, the energy along a less that along c is made of +0.252 from spin–orbit coupling in second variation with smearing, −0.053 from removing the smearing and −0.004 from the dipolar fields between the atoms (without a sample's shape). Half the change in each element's spin–orbit energy is Hf +0.083, Ni +0.177, Zn +0.004. That splits what two elements cause together equally between them, and would add up to the first part if second order were exact.", "Orbital moments are means over a site's atoms, projected on orthogonalised (Löwdin) atomic orbitals, in second variation, and positive where parallel to the atom's spin.", "The anisotropy field 2|K|/M would be 6.2 T and the hardness 6.85, but no field, magnetic hardness or energy product is given as a value where μ₀M is under 0.2 T.", "The dipolar part is summed over the spin density of the run without spin–orbit coupling. It leaves out each atom's field on itself, taking an atom to be all the points that lie nearest to it.", "In its projected form, r²SCAN sees the spin density only along the direction that is being tested, so a tilt of the spins away from that direction has no exchange field. Symmetry lets the spins cant when they lie along some of these directions. The projected form leaves out the energy of that canting, which can exceed the whole anisotropy, and reverse its sign.", "The finest k-mesh has 1,600 points. The directions' energies are summed on it by tetrahedra, which have no smearing but converge more slowly with the k-mesh. The density, the spin and orbital moments and the elements' shares have a Gaussian smearing of 0.1 eV. The PAW data and the cutoff, of 528 eV, are the defaults of the DFT code.", "The remaining notes are on the crystal's structure and ground state.", "The magnetic order is undecided, since the lowest states are too close to rank with confidence."]}, "run_times": {"this_property": ["r²SCAN single point (16 atoms, 200 k-points, spin-polarised): 27 s on 8 vCPUs (Intel Xeon).", "NumPy and SciPy, dipolar sum over the spin density: 6 s on 8 vCPUs (Intel Xeon).", "r²SCAN single point with force-theorem magnetic anisotropy, continued from the converged state (16 atoms, 200 k-points, 1,600-point k-mesh for the non-self-consistent bands, spin-polarised): 4.8 min on 8 vCPUs (Intel Xeon).", "Together these used 43 vCPU-minutes."]}}